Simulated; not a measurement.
{"subject": "Diffusion of one Ru adatom on Ta(110) with Au in a quarter of its top layer", "series": ["Adatoms on Ta(110) with Au in a quarter of its top layer, in which the adatom changes", "Ru adatoms on Ta(110), with a solute in a quarter of its top layer, in which the solute changes"], "substrate": "The cell has Au₄Ta₆₀ and one adatom, in 11.41 × 11.41 Å at 109°, and is 22.5 Å high. It was cut from the bcc crystal (a = 3.294 Å in r²SCAN+rVV10), with close-packed rows along x, and its lowest 32 atoms are held. The added element's arrangement is a chosen model, p(2×2), and wasn't compared with others, such as mixed, clustered or misfitted ones. The clean slab was relaxed in each semilocal method, also from one random shake, which found nothing lower by over 0.02 eV. No other reconstruction was tried, whatever the real face does.", "method": {"r²SCAN+rVV10": "Plane-wave PAW in the DFT code, with a cutoff of 450 eV (the middle of a smooth one), 3 × 3 k-points centred on Γ, Gaussian smearing of 0.15 eV extrapolated to zero, and a dipole correction. Spin is collinear, with a free moment. Each site and saddle is converged to 0.03 eV/Å on DFT's own forces, and each saddle's DFT curvature along its path is negative or nearly zero, unless a doubt says otherwise. Forces had an SCF tolerance of 1e-6 eV an atom, which is looser than the default. Each energy had the default, and the program's search for lower electronic states.", "PBEsol": "Converged in the same way at its own lattice constant (-0.4%), with a cutoff of 420 eV. Its points began at r²SCAN+rVV10's, and it had no search of its own for other sites or paths.", "RPBE": "Converged in the same way at its own lattice constant (+1.4%), with a cutoff of 420 eV. r²SCAN+rVV10's points didn't give its barriers, so it had a search of its own, from those paths.", "search": "The learned potential PET-MAD-S v1.6.0 and then PET-OMat-S v1.0.0, corrected to this case's 28 r²SCAN+rVV10 points, proposed the structures. From 13 unlike places it found 2 sites and traced 5 paths between sites, and 5 exchanges with one surface atom, of which DFT followed the lowest if it came within about 0.6 eV of the hops. Every energy here is DFT's, but which sites a saddle joins, and the stability of each point in other directions, rest on that corrected potential.", "left_out": "The energies have no zero-point or thermal part, and no spin–orbit coupling. The cell is neutral, and the surface has no defects but those named."}, "known_errors": ["No measurement on a strained, capped, alloyed or partly covered metal was compared. Against 87 measured barriers on flat faces, mostly of metals, r²SCAN+rVV10's median error is 26% (0.08 eV), more often too high than too low, which misses our mark of 20%. Between cases that share an adatom or a substrate and differ by over 0.1 eV, it has the right order in 169 of 186 pairs, with a mean error of 47% of the mean difference. The measurements have errors too, and those of different laboratories sometimes differ severalfold. On the 67 that all three have, the median errors are 25% in r²SCAN+rVV10, 26% in PBEsol and 19% in RPBE.", "Against 26 measured adsorption energies of metal atoms, nearly all on metals, r²SCAN+rVV10's median error is 26% (0.53 eV; always guessing the measured median gives 15%), and it binds too strongly in 21. That misses our mark of 10%.", "A harder search from other starts, begun on another potential, was made for 24 random cases of this sort. It changed none of 31 barriers by over 0.03 eV, and 2 more had a value in only one of the searches. Rearranged structures are only met by chance, and it met one over 0.1 eV below the usual search's lowest in 1 of those cases. In one its lowest site was 1.6 eV (20%) higher.", "In 15 random cases on flat metals, two more layers with a finer k-mesh and more vacuum changed barriers by a mean of 0.01 eV (2% of their mean size) and at most 0.03 eV, and adsorption energies by a mean of 0.04 eV (1% or less of their mean size) and at most 0.14 eV. In 1 case the larger cell gave no barrier. In one more the two cells' lowest sites were unlike structures, 2.8 eV apart.", "In 11 random cases on flat metals, a wider cell changed barriers by a mean of 0.01 eV (3% of their mean size) and at most 0.07 eV, and adsorption energies by a mean of 0.04 eV (1% of their mean size) and at most 0.11 eV. In one more the two cells' lowest sites were unlike structures, 1.1 eV apart."], "meanings": "An adsorption energy is from the clean slab and the free atom, and is negative where the atom binds. A barrier for hopping is the highest saddle on the lowest route that was found from the adatom's lowest site to a copy of it, less that site's energy. A structure counts as rearranged, and not as a site, if an atom of the slab has left its place, or if the adatom lies over 2 Å below where it would touch the slab from above (by covalent radii). In an exchange the adatom takes a surface atom's place, and that atom becomes the adatom. Its barrier also counts from the lowest site.", "energies_eV": {"barrier for hopping, in the easiest direction": {"r²SCAN+rVV10": 1.348, "PBEsol": 1.278, "RPBE": 1.221}, "barrier for exchange with a surface atom": {"r²SCAN+rVV10": 0.837, "PBEsol": 0.837}, "adsorption energy": {"r²SCAN+rVV10": -6.366, "PBEsol": -7.172, "RPBE": -5.819}, "energy after an exchange, from the adatom's lowest site": {"r²SCAN+rVV10": -1.3}}, "not_found": ["The barrier for exchange with a surface atom isn't given in RPBE. Its saddle lies 0.59 eV above the lowest site, but it begins at another site, and in RPBE the lowest way to there that was traced takes about 0.77 eV."], "agreement_between_methods": ["The barrier for hopping spans 0.127 eV among these 3 methods, or 10% of their mean size.", "The adsorption energy spans 1.353 eV among these 3 methods, or 21% of their mean size.", "Of the easiest hop and exchange, exchange is lower in r²SCAN+rVV10 and PBEsol.", "They agree on the sign of each energy that more than one of them gives."], "rates_per_second": {"about": "At 25, 100, 250 and 400 °C, for crossing one copy of that saddle from the site that its barrier counts from, by transition-state theory with no tunnelling or recrossing. Every method takes r²SCAN+rVV10's prefactors, which treat the adatom alone, on a held slab, as a quantum harmonic oscillator. The prefactors haven't been checked against measurements, and an error of 0.1 eV in a barrier changes a rate 49-fold at 25 °C and 5.6-fold at 400 °C.", "hopping, in the easiest direction": {"prefactor": "2.5e12, 2.5e12, 2.5e12, 2.5e12 (from vibrations of 2.8, 4.6 and 5.7 THz at the site, and 4.4 and 6.7 THz across the saddle)", "r²SCAN+rVV10": "4.0e-11, 1.5e-6, 2.6e-1, 2.0e2", "PBEsol": "6.2e-10, 1.4e-5, 1.2e0, 6.7e2", "RPBE": "5.7e-9, 8.0e-5, 4.3e0, 1.8e3", "fastest_over_slowest": "1.4e2, 52, 17, 8.9"}, "exchange with a surface atom": {"prefactor": "2.5e12, 2.5e12, 2.5e12, 2.5e12 (assumed to be that for hopping in the easiest direction, so these rates may be tenfold off or more)", "r²SCAN+rVV10": "1.8e-2, 1.2e1, 2.1e4, 1.3e6", "PBEsol": "1.8e-2, 1.2e1, 2.1e4, 1.3e6", "fastest_over_slowest": "1, 1, 1, 1"}}, "routes_in_r²SCAN+rVV10": {"barrier for hopping, in the easiest direction": "Routes of this height span the whole plane. On the corrected potential one of them has 2 moves, of 2.3 and 3.4 Å, and advances by (-5.7, 0.0) Å.", "barrier for exchange with a surface atom": "On the corrected potential the Au atom that is pushed out ends 3.5 Å from where the adatom was."}, "sites_and_saddles_in_r²SCAN+rVV10": {"lowest site": {"place": "0.2 Å from a long bridge (the lattice's own site)", "nearest_neighbours_A": "1 Ta at 2.37, 2 Ta at 2.56", "height_over_the_clean_slab's_outermost_atom_A": 1.43, "most_displaced_atom_of_the_slab": "Ta, by 0.44 Å", "adatom's_Bader_charge_e": -0.79, "adatom's_Hirshfeld_moment_muB": 0.25, "cell's_moment_muB": 0.36, "change_in_the_work_function_eV": -0.15, "atoms_around_the_adatom_A": "Ru 0.00 0.00 0.00; Ta 1.08 1.52 -1.45; Ta -1.86 1.09 -1.38; Ta 1.65 -1.39 -1.38; Au -1.27 -1.80 -1.47; Ta -0.11 -0.15 -3.63"}, "saddle of the hop": {"energy_over_the_lowest_site_eV": 1.348, "place": "a short bridge", "nearest_neighbours_A": "1 Ta at 2.27", "height_over_the_clean_slab's_outermost_atom_A": 1.75, "most_displaced_atom_of_the_slab": "Ta, by 0.30 Å", "adatom's_Bader_charge_e": -0.59, "adatom's_Hirshfeld_moment_muB": 0.0, "change_in_the_work_function_eV": -0.21, "adatom's_rough_share_of_the_motion_along_the_path": 0.9, "atoms_around_the_adatom_A": "Ru 0.00 0.00 0.00; Ta -0.62 1.30 -1.75; Au 0.66 -1.64 -1.86; Ta 2.21 1.02 -1.64; Ta -2.12 -1.42 -1.63; Ta -3.46 1.17 -1.73; Ta 3.48 -1.55 -1.74"}, "saddle of the exchange": {"energy_over_the_lowest_site_eV": 0.837, "nearest_neighbours_A": "1 Ta at 2.37, 2 Ta at 2.50", "height_over_the_clean_slab's_outermost_atom_A": 1.11, "most_displaced_atom_of_the_slab": "Au, by 1.64 Å, with its neighbours 1 Ru at 2.64, 2 Ta at 2.70, 1 Ta at 2.74 Å", "adatom's_Bader_charge_e": -0.92, "adatom's_Hirshfeld_moment_muB": 0.0, "change_in_the_work_function_eV": 0.04, "adatom's_rough_share_of_the_motion_along_the_path": 0.22, "atoms_around_the_adatom_A": "Ru 0.00 0.00 0.00; Ta -1.22 -1.72 -1.09; Ta 1.77 -1.33 -1.15; Ta -1.85 1.23 -1.15; Au 1.52 2.15 0.11; Ta 0.00 0.00 -3.15; Ta 3.76 1.37 -1.18; Ta 0.04 4.00 -1.18"}, "end of the exchange": {"energy_over_the_lowest_site_eV": -1.3, "nearest_neighbours_A": "1 Ta at 2.58, 1 Ta at 2.69, 1 Ta at 2.70, 1 Ta at 2.71, 1 Ta at 2.74, 1 Ta at 2.75", "height_over_the_clean_slab's_outermost_atom_A": -0.18, "most_displaced_atom_of_the_slab": "Au, by 2.61 Å, with its neighbours 1 Ta at 2.66, 1 Ru at 2.77, 2 Ta at 2.87 Å", "place": "in the place of the atom that it pushed out", "adatom's_Bader_charge_e": -1.27, "adatom's_Hirshfeld_moment_muB": 0.0, "change_in_the_work_function_eV": -0.03, "atoms_around_the_adatom_A": "Ru 0.00 0.00 0.00; Ta -0.88 -1.25 -2.08; Ta 1.01 1.43 -2.04; Ta -2.70 0.07 0.17; Ta 0.97 -2.52 0.17; Ta -0.77 2.62 0.22; Ta 2.74 0.14 0.22; Au 1.03 1.45 2.12; Ta -1.86 1.46 -2.08; Ta 2.00 -1.27 -2.08; Ta -1.87 -2.64 0.16; Ta 2.09 2.95 0.18"}, "other site 1": {"energy_over_the_lowest_site_eV": 0.135, "place": "0.2 Å from a threefold site", "nearest_neighbours_A": "2 Ta at 2.42, 1 Ta at 2.51", "height_over_the_clean_slab's_outermost_atom_A": 1.69, "most_displaced_atom_of_the_slab": "Ta, by 0.14 Å", "adatom's_Bader_charge_e": -0.85, "adatom's_Hirshfeld_moment_muB": 0.0, "change_in_the_work_function_eV": -0.14, "atoms_around_the_adatom_A": "Ru 0.00 0.00 0.00; Ta -1.34 -1.06 -1.71; Ta 0.55 1.62 -1.71; Ta 1.57 -1.11 -1.61; Au -2.32 1.64 -1.71; Ta -0.42 0.30 -4.00; Au 3.42 1.67 -1.75; Au -0.44 -3.78 -1.75"}}, "in_the_other_searches": {"RPBE": {"lowest site": {"place": "0.2 Å from a threefold site", "nearest_neighbours_A": "2 Ta at 2.46, 1 Ta at 2.53", "size_of_the_adatom's_moment_muB": 0.0}, "saddle of the easiest hop": {"place": "a short bridge", "nearest_neighbours_A": "1 Ta at 2.30", "size_of_the_adatom's_moment_muB": 0.0}}}, "clean_surface": {"work_function_eV": {"r²SCAN+rVV10": 4.56, "PBEsol": 4.52, "RPBE": 4.27}, "top_layer's_d_band_centre_from_the_Fermi_level_eV": {"r²SCAN+rVV10": {"Au": -4.72, "Ta": 1.01}}}, "free_atom": {"moment_muB": {"r²SCAN+rVV10": 4.0, "PBEsol": 4.0, "RPBE": 4.0}}, "run_times": ["r²SCAN+rVV10 relaxation of a bulk metal in the DFT code (1 atoms): 12 s on 8 vCPUs (AMD EPYC).", "r²SCAN+rVV10 relaxation of a clean slab (64 atoms): 897 s on 16 vCPUs (AMD EPYC).", "search for sites and paths on the learned potential PET-MAD-S v1.6.0 (65 atoms): 430 s on 8 vCPUs (Intel Xeon).", "r²SCAN+rVV10 single points that steer the search in the DFT code, 7 runs (65 atoms): 358 to 1,219 s each on 16 vCPUs (AMD EPYC, Intel Xeon 6975P-C).", "search for sites and paths on the learned potential PET-OMat-S v1.0.0, corrected to the DFT points so far, 5 runs (65 atoms): 234 to 295 s each on 8 vCPUs (AMD EPYC, Intel Xeon).", "r²SCAN+rVV10 points that settle a minimum, and its search for lower states, in the DFT code, 3 runs (65 atoms): 1,209 to 3,354 s each on 16 vCPUs (AMD EPYC, AMD EPYC 9755).", "r²SCAN+rVV10 points that settle a saddle, and its search for lower states, in the DFT code, 2 runs (65 atoms): 2,185 to 5,134 s each on 16 vCPUs (Intel Xeon).", "r²SCAN+rVV10 single point of a clean slab, with the search for lower states, in the DFT code (64 atoms): 1,812 s on 16 vCPUs (Intel Xeon 6975P-C).", "r²SCAN+rVV10 states of a free atom in the DFT code (1 atoms): 40 s on 8 vCPUs (AMD EPYC).", "r²SCAN+rVV10 single points for the adatom's vibrations in the DFT code, 2 runs (65 atoms): 401 to 2,129 s each on 16 vCPUs (Intel Xeon).", "PBEsol relaxation of a bulk metal in the DFT code (1 atoms): 8 s on 8 vCPUs (AMD EPYC).", "PBEsol relaxation of a clean slab, 2 runs (64 atoms): 98 to 551 s each on 16 vCPUs (Intel Xeon).", "PBEsol single point of a clean slab, with the search for lower states, in the DFT code (64 atoms): 662 s on 16 vCPUs (Intel Xeon).", "PBEsol states of a free atom in the DFT code (1 atoms): 14 s on 8 vCPUs (AMD EPYC).", "PBEsol points that settle a minimum, and its search for lower states, in the DFT code, 2 runs (65 atoms): 963 to 1,055 s each on 16 vCPUs (Intel Xeon, Intel Xeon 6975P-C).", "PBEsol points that settle a saddle, and its search for lower states, in the DFT code, 2 runs (65 atoms): 1,073 to 3,031 s each on 16 vCPUs (Intel Xeon).", "RPBE relaxation of a bulk metal in the DFT code (1 atoms): 9 s on 8 vCPUs (AMD EPYC).", "RPBE relaxation of a clean slab, 2 runs (64 atoms): 38 to 518 s each on 16 vCPUs (AMD EPYC).", "RPBE single point of a clean slab, with the search for lower states, in the DFT code (64 atoms): 681 s on 16 vCPUs (AMD EPYC).", "RPBE states of a free atom in the DFT code (1 atoms): 16 s on 8 vCPUs (AMD EPYC).", "RPBE points that settle a minimum, and its search for lower states, in the DFT code, 3 runs (65 atoms): 723 to 1,669 s each on 16 vCPUs (AMD EPYC, AMD EPYC 9755, Intel Xeon).", "RPBE points that settle a saddle, and its search for lower states, in the DFT code, 2 runs (65 atoms): 1,051 to 1,118 s each on 16 vCPUs (AMD EPYC, Intel Xeon).", "RPBE single points that steer the search in the DFT code, 2 runs (65 atoms): 138 to 261 s each on 16 vCPUs (AMD EPYC, Intel Xeon)."]}